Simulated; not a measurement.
{"formula": "Pt2SnS6", "space_group": "C2/m", "property": "point defect", "of": {"defect": "Sm on Pt's site"}, "method": {"name": "DD-RSH-CAM supercell at one k-point, with the atoms held where r²SCAN+rVV10 left them after a search in PBEsol, and corrected for its size, with the 4f electrons of Sm held in the core, as many as Sm³⁺ has", "program": "VASP 6.6.1, with our DFT code for the band gap and the permittivities, and pydefect 0.10.1 for the correction", "known_error": "This sort of defect wasn't checked systematically, but donors' levels deeper than 0.1 eV were 0.4 eV from measured ones on average, and anion vacancies' 0.2 eV; any level at which the 4f shell of Sm gains or loses an electron is missing, and so is any charge that needs one."}, "notes": ["Charges from +1 to −1 were calculated, in a supercell of 54 atoms whose images lie 10.7 Å apart. There, at one mean-value k-point, away from Γ, VASP relaxed nine defect structures with PBEsol, and then, with r²SCAN+rVV10, the best at each charge that the defect held. A relaxation stops, often at its first step in the second functional, once it is predicted to gain under 4 meV more in the first or 8 meV in the second, and that gain is counted. One that runs out of steps may have up to 50 meV left. The size correction (after Kumagai and Oba) uses a static permittivity of 6.4 to 16.0 by axis.", "The 4f electrons of Sm are held in the core, so any band edge, level or trapping that they would bring is left out.", "Each charge's spin was chosen at a k-point that splits degenerate levels, and in PBEsol unless another came close there, so a higher one may be the true one. Only the nearest neighbours are listed, so longer bonds may be left out.", "The remaining notes are on the crystal's structure and ground state.", "The gap in r²SCAN+rVV10 is typically 20 to 30% too narrow, by our tests."], "caution": "Some of these results are doubtful; see the notes after them.", "structure": {"cell": {"a": 11.417, "b": 3.579, "c": 9.937, "beta": 113.78}, "sites": [["Pt", "4i", 0.3312, 0, 0.6641], ["Sn", "2a", 0, 0, 0], ["S", "4i", 0.0165, 0, 0.2647], ["S", "4i", 0.3206, 0, 0.42], ["S", "4i", 0.3257, 0, 0.9016]], "relaxed_in": "r²SCAN+rVV10", "starting_structure": "a calculated one from the Alexandria database"}, "values": {"host_band_gap_eV": 1.99, "stable_charges": null, "transition_levels": [{"charges": "+1/0", "above_valence_band_eV": null, "below_conduction_band_eV": null}, {"charges": "0/-1", "above_valence_band_eV": 0.3, "below_conduction_band_eV": 1.69}]}, "ground_state": {"method": "r²SCAN+rVV10", "program": "our DFT code", "energy_above_hull_meV_per_atom": 0, "magnetic_order": "none"}, "notes_on_the_results": {"notes": ["VASP then ran DD-RSH-CAM on four of the defect's structures and on the perfect cell, with the atoms held. Those are the states that were stable in r²SCAN or might become so, and the hybrid hasn't tested any other charge. The valence-band top is the perfect cell's highest level, moved by r²SCAN's step from its k-point to the true top, and the gap of 2.0 eV is DD-RSH-CAM's by our DFT code. These values leave out spin–orbit coupling, which widens the ground state's gap by 0.02 eV. DD-RSH-CAM's share of exact exchange falls from 100% at short range to 10% at long range, which is the inverse of the crystal's electronic permittivity, and is half way between at 0.4 Å. Where a band edge is made of d levels whose shell isn't full, DD-RSH-CAM's gap can be far too wide: by 1 to 3 eV in the monoxides from MnO to NiO (Liu et al., 2020, J. Phys.: Condens. Matter 32, 015502). In our tests it is 0.7 eV too wide in TiO₂, whose shell is empty, and in LiCoO₂, whose cobalt has no moment, it is 6.5 eV where HSE06 gives 4.2.", "A carrier is widely spread in the hybrid. In so small a cell its exchange with itself and the size correction then make its level too deep, so that isn't settled.", "As the Fermi level rises through the gap, the defect's charge seems to go from +1 to 0, then −1. (+1/0) isn't settled, and came out 0.16 eV above the valence-band top and 1.84 eV below the conduction-band bottom. (0/−1) lies 0.30 eV above the valence-band top and 1.69 eV below the conduction-band bottom.", "Counting from the valence-band top, the study from r²SCAN+rVV10's energies, in HSE06's gap of 1.9 eV, has (0/−1) at 0.50 eV. That puts (0/−1) 1.43 eV below HSE06's conduction-band bottom. That study's energy at a charge of 0 isn't plain r²SCAN's, whose self-interaction tends to spread a carrier. The trapped hole's energy is taken from its orbital, as calculated in the same structure without that carrier.", "At a charge of −1, it has 6 S at 2.64 to 2.82 Å, where Pt had 6 S at 2.39 Å. At a charge of 0, with one unpaired electron, it has 6 S at 2.67 to 2.85 Å, where Pt had 6 S at 2.39 Å, and lies 0.3 Å off the site. At a charge of +1, with two unpaired electrons and 32% of the atoms' spin on three S, it has 6 S at 2.71 to 2.76 Å, where Pt had 6 S at 2.39 Å.", "At a charge of +1 a carrier has a wide orbital, which in so small a cell gains up to 0.19 eV too much by exchange with itself, so it may be bound that much less. With self-interaction taken out, the study in r²SCAN traps a hole 0.50 eV from the valence-band top, at a charge of 0. Methods can differ by half an eV or more on such a carrier, even on one structure.", "These further numbers aren't settled. Another state at a charge of 0 isn't counted, since a carrier has a wide orbital, which in so small a cell gains too much by exchange with itself. If it is counted, then by DD-RSH-CAM's own states, at +1, 0 and −1, (+1/0) lies 0.09 eV above the valence-band top, and (0/−1) lies 0.37 eV above the valence-band top. The energy of so spread a hole depends on the cell. At its one k-point, the perfect crystal's highest filled level lies 0.09 eV below the valence-band top, and the hole gains up to 0.19 eV by exchange with itself.", "No starting structure put a second hole into the first one's distortion, so a state with two may lie lower than any here, which would deepen its level or add one."]}, "run_times": {"this_property": ["Our DFT code, r²SCAN DFPT permittivity and Born charges with their ground state (9 atoms, 120 k-points, further k-points of its own for the field's response): 32 s on 16 vCPUs (AMD EPYC).", "Our DFT code, RPA@r²SCAN dielectric matrix at one q-point with its ground state (9 atoms, 3 k-points, 775 empty bands, 150 eV screening cutoff): 12 s on 16 vCPUs (Intel Xeon).", "Our DFT code, DD-RSH-CAM single point (9 atoms, 120 k-points): 1.8 min on 16 vCPUs (Intel Xeon).", "Our DFT code, DD-RSH-CAM's screened stand-in single point with band energies (9 atoms, 120 k-points, bands at 9 k-points): 3.4 min on 16 vCPUs (Intel Xeon).", "Our DFT code, r²SCAN single point, 2 runs (9 atoms): 9 s (54 k-points) and 17 s (240 k-points) on 4 vCPUs (AMD EPYC).", "Our DFT code, r²SCAN single point with band energies, 4 runs (9 atoms, 54 k-points): from 10 s (bands at 15 k-points) to 17 s (bands at 103 k-points) on 4 vCPUs (AMD EPYC), summing to 50 s.", "Our DFT code, HSE06 single point with band energies (9 atoms, 120 k-points, bands at 8 k-points): 2.9 min on 16 vCPUs (Intel Xeon).", "Our DFT code, r²SCAN single point with band energies (9 atoms, 135 k-points, bands at 4 k-points): 14 s on 4 vCPUs (Intel Xeon).", "Our DFT code, r²SCAN DFPT Γ-point phonons, permittivity and Born charges with their ground state (9 atoms, 120 k-points, further k-points of its own for the field's response): 1.8 min on 16 vCPUs (Intel Xeon).", "pydefect, finite-size charge corrections, 17 runs: 2 to 6 s each on 4 vCPUs (Intel Xeon), summing to 46 s.", "Its runs, timed or not, include those on the perfect crystal, and the semilocal search for the defect's structures."]}}